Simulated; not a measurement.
{"formula": "Cr2AlC", "space_group": "P6_3/mmc", "property": "relaxed structure and ground state", "method": {"name": "r²SCAN+rVV10", "program": "dft", "in_general": "The crystal is relaxed with density functional theory in a plane-wave PAW code, using r²SCAN+rVV10, with spin. That is r²SCAN, a meta-GGA functional, with the nonlocal rVV10 term for dispersion forces. DFT starts from a learned potential's guess (PET-MAD or PET-OMat) where that lies near the starting structure, and from the starting structure too where the guess goes far. A few collinear magnetic orders are tried wherever a moment survives, and the relaxation keeps the starting symmetry unless such an order lowers it. All this is at 0 K, for perfectly ordered crystals, without zero-point energy, spin–orbit coupling or a Hubbard U.", "caveats": ["In our tests, without rVV10, r²SCAN made most magnetic metals' net moments too large, a few by over half. A weak moment can be several times too large, and even a large one may not be real.", "r²SCAN puts the magnetic metals Cr, Fe and Co too low in energy beside many of their compounds, so one that has been made can seem unstable, most of all where that element is among its competing phases. In our tests, the formation energies of CoSb, Co₂P, Zr₂Co, HfCo₂, FeGe, FeSi and Cr₃Si lay about 0.1 to 0.2 eV per atom above measured ones, but those of Pt's alloys with Cr or Fe (CrPt₃, FePt, FePt₃ and Fe₃Pt) lay about as far below."]}, "notes": ["r²SCAN puts the magnetic metals Cr, Fe and Co too low in energy beside many of their compounds, so one that has been made can seem unstable, most of all where that element is among its competing phases. In our tests, the formation energies of CoSb, Co₂P, Zr₂Co, HfCo₂, FeGe, FeSi and Cr₃Si lay about 0.1 to 0.2 eV per atom above measured ones, but those of Pt's alloys with Cr or Fe (CrPt₃, FePt, FePt₃ and Fe₃Pt) lay about as far below.", "In our tests, without rVV10, r²SCAN made most magnetic metals' net moments too large, a few by over half. A weak moment can be several times too large, and even a large one may not be real."], "structure": {"cell": {"a": 2.845, "c": 12.768}, "sites": [["Cr", "4f", "1/3", "2/3", 0.5859], ["Al", "2c", "1/3", "2/3", 0.25], ["C", "2a", 0, 0, 0]], "relaxed_in": "r²SCAN+rVV10", "starting_structure": "a calculated one from the Materials Project", "before_relaxation": {"space_group": "P6_3/mmc", "cell": {"a": 2.825, "c": 12.601}, "sites": [["Cr", "4f", "1/3", "2/3", 0.5851], ["Al", "2c", "1/3", "2/3", 0.25], ["C", "2a", 0, 0, 0]]}}, "values": {"volume_Å3_per_atom": 11.18, "density_g_per_cm3": 5.31, "formation_energy_eV_per_atom": -0.143, "cohesive_energy_eV_per_atom": 4.88, "band_gap_eV": 0.0, "magnetic_order": "antiferromagnetic", "net_spin_moment_μB_per_formula_unit": 0.0, "largest_atomic_spin_moment_μB": 1.29}, "notes_on_the_results": {"notes": ["Relaxed Cr₂AlC: space group P6_3/mmc, 8 atoms in the primitive cell, 11.18 Å³ per atom, 5.31 g/cm³", "Neighbours: Cr has 3 C at 1.97 Å, 3 Al at 2.66 Å and 9 Cr (3 at 2.74 and 6 at 2.84 Å). Al has 6 Cr at 2.66 Å and 6 Al at 2.84 Å [anticuboctahedron]. C has 6 Cr at 1.97 Å [CCr₆ octahedron].", "Formation energy: −0.143 eV per atom, from antiferromagnetic bcc Cr (space group Im-3m), fcc Al (space group Fm-3m) and graphite (space group P6_3/mmc).", "Magnetism: antiferromagnetic, with no net moment. Spins are opposed in 2/3 of the Cr–Cr pairs at 2.74 Å and in 2/3 at 2.84 Å. The spins form alternating (110) layers, 1.4 Å apart. The moments within atomic spheres, whose radii are about 0.4 of each atom's shortest bond and so grow with it, are Cr ±1.29, C ±0.09 μB.", "This is the lowest state found from 15 collinear starts. On the structure relaxed from parallel spins, rougher runs with fewer k-points give the states these energies in meV per Cr, by the share of Cr–Cr pairs that are opposed: this order (2/3 at 2.70 Å and none at 4.19 Å), −57; 1/3 at 2.70 Å and none at 4.19 Å (0.9 μB on Cr), −30; parallel (0.8 μB on Cr), 0; all at 2.70 Å and none at 4.19 Å (0.8 to 1.1 μB on Cr), +13.3. With each relaxed and with the full k-points, this state lies 71 meV per Cr below parallel spins. The list leaves out further states, from +13.7 up.", "This order strains the crystal by up to 0.2% and shifts atoms by up to 0.04 Å, which is averaged out in the structure above.", "Band gap (r²SCAN+rVV10): none, so it is a metal. The density of states at the Fermi level, averaged over about 0.1 eV, is 0.44 per eV per atom."]}, "run_times": {"this_calculation": ["r²SCAN+rVV10 single point, 10 runs (8 atoms): from 7 s (441 k-points, light settings) to 22 s (1,156 k-points, spin-polarised) on 4 vCPUs (Intel Xeon), summing to 2.0 min.", "r²SCAN+rVV10 single point, 8 runs (16 atoms, spin-polarised): from 8 s (294 k-points, light settings) to 23 s (504 k-points) on 16 vCPUs (AMD EPYC), summing to 91 s.", "r²SCAN+rVV10 relaxation, 5 runs (spin-polarised): from 8 s (8 atoms, 507 k-points, 6 steps) to 22 s (8 atoms, 1,156 k-points, 6 steps) on 16 vCPUs, summing to 65 s.", "r²SCAN+rVV10 single point, 3 runs (8 atoms, 441 k-points, spin-polarised, light settings): 34 s to 4.3 min each on 4 vCPUs (Intel Xeon), summing to 8.9 min.", "r²SCAN+rVV10 single point with band energies (16 atoms, 504 k-points, bands at 222 k-points, spin-polarised): 28 s on 16 vCPUs (Intel Xeon).", "Together these used 93 vCPU-minutes."]}}